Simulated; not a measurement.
{"formula": "Rb3UPu3S8", "space_group": "R-3m", "property": "refractive index and optical absorption", "method": {"name": "r²SCAN+rVV10 by independent particles, moved to HSE06's gap, without excitons, local fields, phonons or spin–orbit coupling", "program": "dft", "known_error": "We have no test on magnets, and in our tests on 54 other crystals with direct gaps over 1.2 eV, it missed the refractive index measured below the gap by 3% on average."}, "notes": ["Spin–orbit coupling, which is left out, splits a partly filled f shell, and may change the gap and this spectrum markedly.", "The onsets share the error of HSE06's gap. We have no test on such magnets, and in our tests on four magnetic dioxides of actinides HSE06 missed the measured gap by 0.3 eV on average.", "Coordinates of k are in the reciprocal axes of the conventional cell.", "The remaining notes are on the crystal's structure and ground state.", "A partly filled 5f shell has several states in r²SCAN, and a calculation can end in one that is up to 0.1 eV per atom above the lowest, with another gap and another ranking of the magnetic orders.", "The ground state's moments on uranium and plutonium are the spins alone, without the orbital moments that spin–orbit coupling brings. The real moments on uranium and plutonium, and their order, may be quite different, or they may vanish.", "r²SCAN puts the filled 5f levels of uranium and plutonium too high and the empty ones too low, so the real gap may be much wider than r²SCAN's.", "r²SCAN+rVV10 can choose the wrong magnetic order, or give one to a crystal that really has none."], "caution": "Some of these results are doubtful; see the notes after them.", "values": {"refractive_index_at_long_wavelengths": 2.21, "electronic_permittivity": 4.86, "refractive_index_at_589_nm": 2.44, "refractive_index_at_589_nm_by_polarisation": {"across c": 2.61, "along c": 2.06}, "birefringence_at_long_wavelengths": 0.327, "birefringence_at_589_nm": 0.586, "abbe_number": null, "onset_of_direct_absorption_at_1_per_μm_eV": 2.28, "onset_above_band_gap_eV": 0.06, "onset_of_direct_absorption_at_10_per_μm_eV": 2.67, "direct_absorption_at_589_nm_per_μm": 0, "efficiency_of_an_ideal_solar_cell_0.5_μm_thick_by_direct_absorption_percent": 16.6}, "structure": {"cell": {"a": 8.241, "c": 22.958}, "sites": [["Rb", "9d", 0.5, 0, 0.5], ["U", "3a", 0, 0, 0], ["Pu", "9e", 0.5, 0, 0], ["S", "6c", 0, 0, 0.2689], ["S", "18h", 0.1619, 0.8381, 0.0629]], "relaxed_in": "r²SCAN+rVV10", "starting_structure": "a calculated one from the Alexandria database"}, "ground_state": {"method": "r²SCAN+rVV10", "program": "dft", "energy_above_hull_meV_per_atom": 6, "magnetic_order": "ferromagnetic", "kind_of_order_is_decided_in_this_method": false}, "notes_on_the_results": {"notes": ["Every transition is moved up by 1.66 eV, which makes the least direct gap 2.22 eV, as in HSE06. That is also its band gap.", "The transition across r²SCAN+rVV10's least direct gap, at the zone-boundary point k = (0, 0, 1.5), is forbidden or nearly so: its Kane energy 2|p|²/m is under 0.01 eV. No transition at that point up to 3.0 eV higher has a mean Kane energy of 1 eV.", "Some polarisation reaches 1 per μm at 2.27 eV, and at 2.66 eV all of them do, a spread of 0.39 eV. By axis, it is first reached at 2.27 eV across c and 2.66 eV along c.", "Up to 9 eV, the mean ε₂, smoothed by 0.1 eV, has peaks of 2.8 at 3.1 eV and 4.8 at 6.9 eV.", "The mean index rises by 0.2038 from 656 to 486 nm, for an Abbe number of 7.1, which doesn't count, since the crystal absorbs at or near those wavelengths.", "Sunlight (AM1.5G) offers 10.3 mA/cm² above the band gap of 2.22 eV, of which a film 500 nm thick on a mirror, with no reflection at its front, absorbs 9.4. With only the radiative loss of a perfect absorber with that gap, a film's efficiency would be 16.6%. That is as uncertain as the absorption near the edge.", "The shift exceeds the gap that it corrects, so the strength of the absorption near the edge is uncertain. Where that absorption is strong, the index is uncertain too, even at long wavelengths. In a magnet one shift for all transitions is crude, and those within an ion's own shell, which colour many such crystals, are missing. Its magnetic order, with its orbitals, has less symmetry than the given structure, and so adds to any difference between polarisations. Domains, or warmth, would average that part out. With uranium and Pu, spin–orbit coupling could lower the edge by anything from almost nothing to about 1.2 eV, and no value from this spectrum is corrected for that. If p, d or f levels of uranium and Pu form a band edge, spin–orbit coupling mixes them, which can brighten a weak or forbidden transition, though not one that parity forbids, and can shrink the spread between polarisations. r²SCAN+rVV10 misplaces the f levels of uranium and Pu, so the transitions from or to them are unreliable.", "The order of its spins splits polarisations that the given structure makes alike, so the spread of the onsets is unsure, and the birefringence may owe something to that order.", "The remaining notes are on the crystal's structure and ground state.", "A distortion to a lower symmetry shifts atoms by up to 0.02 Å, which is averaged out in the structure that is given."]}, "run_times": {"this_property": ["HSE06 single point with band energies, 2 runs (15 atoms, 16 k-points, bands at 3 k-points, spin-polarised): 18 to 19 min each on 16 vCPUs (AMD EPYC).", "PBEsol+U single point, 2 runs (15 atoms, 6 k-points, spin-polarised): 29 to 94 s each on 4 vCPUs (AMD EPYC).", "PBEsol+U search for the lowest filling of the orbitals (15 atoms, 6 k-points, spin-polarised, light settings): 3.4 min on 4 vCPUs (AMD EPYC).", "r²SCAN+rVV10 single point with independent-particle optics, 2 runs (15 atoms, 84 k-points, spin-polarised): 9.1 min (1 k-point for the optics, 72 empty bands) and 39 min (127 empty bands, k·p interpolation between the k-points) on 16 vCPUs (AMD EPYC).", "Together these used 23 vCPU-hours."]}}